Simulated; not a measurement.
{"formula": "CrSbS2", "space_group": "Pc", "property": "band gap", "method": {"name": "HSE06, without phonons or spin–orbit coupling", "program": "dft", "known_error": "In our tests HSE06 left no gap in two magnets that are measured to have one of about 1 eV or more."}, "notes": ["The calculation keeps the crystal's symmetry, so it could miss a gap that needs orbitals or charges to order, or atoms to pair.", "The remaining notes are on the crystal's structure and ground state.", "Without a U, r²SCAN+rVV10 can turn an insulating sulfide or selenide with moments into a metal, as r²SCAN did GaV₄S₈ in our tests, though most such metals had no gap in HSE06 either.", "r²SCAN+rVV10 can give a metal moments that are too large, or that the real one lacks, and can choose the wrong order."], "caution": "The crystal's structure or ground state is in some doubt; see the notes after the results.", "values": {"band_gap_eV": 0.0}, "structure": {"cell": {"a": 7.951, "b": 3.349, "c": 6.096, "beta": 96.03}, "sites": [["Cr", "2a", 0, 0.2409, 0], ["Sb", "2a", 0.4933, 0.4337, 0.7449], ["S", "2a", 0.1681, 0.2677, 0.6961], ["S", "2a", 0.8335, 0.267, 0.3037]], "relaxed_in": "r²SCAN+rVV10", "starting_structure": "a calculated one from the Alexandria database"}, "ground_state": {"method": "r²SCAN+rVV10", "program": "dft", "energy_above_hull_meV_per_atom": 40, "band_gap_eV": 0.0, "band_gap_with_spin_orbit_eV": 0.0, "magnetic_order": "antiferromagnetic"}, "notes_on_the_results": {"notes": ["The remaining notes are on the crystal's structure and ground state.", "The crystal's relaxation began in space group P3m1 with 4 atoms in the primitive cell, and didn't keep that symmetry.", "The pattern of the opposed spins is in doubt, since the order that was lowest in rougher runs seems to lack a change of structure by which the ground state gained.", "Against the structure on which the magnetic orders were first compared, the lowest one's relaxation strains the crystal by up to 6.3% and shifts atoms by up to 2.40 Å."]}, "run_times": {"this_property": ["HSE06 single point with band energies (16 atoms, 48 k-points, bands at 13 k-points, spin-polarised): 51 s on 16 vCPUs (AMD EPYC).", "HSE06 single point with band energies (16 atoms, 48 k-points, bands at 13 k-points, spin-polarised): 98 s on 32 vCPUs (Intel Xeon).", "PBEsol+U single point, 6 runs (16 atoms, 9 k-points, spin-polarised): 9 to 11 s each on 4 vCPUs (Intel Xeon), summing to 62 s.", "PBEsol+U search for the lowest filling of the orbitals (16 atoms, 9 k-points, spin-polarised, light settings): 13 s on 4 vCPUs (Intel Xeon).", "Together these used 71 vCPU-minutes."]}}